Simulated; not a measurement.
{"series": "Guests put into the same voids of amorphous Ru₄₆W₂₈N₂₆, in which only the guest changes", "guest": "Zr", "host": "amorphous Ru₄₆W₂₈N₂₆", "what": "One extra Zr atom, put in turn into each cell's roomiest void and the roomiest that lies 4.5 Å or more from that, and the lowest way that was found out of the place in which it comes to rest. That can be the site of a host atom, which it has pushed away. These are single hops, often uphill or with neighbours moving too, and not a path across the film.", "method": "Plane-wave PAW DFT in our DFT code, in neutral cells at the host's own lattice, with a Gaussian smearing of 0.1 eV and no vibrational terms. r²SCAN relaxed the atoms to about 0.025 eV/Å, and ran climbing-image elastic bands to 0.06, at the one k-point (¼, ¼, ¼) and without the program's default test that a top has only one unstable direction. Its energies are single points with a search for lower electronic states, on a shifted 2×2×2 mesh, with a smooth cutoff centred on 510 eV, and are extrapolated to no smearing. PBEsol and RPBE have the same structures, scaled to the host's volume in that functional, with no relaxation or search of their own, so a very low barrier can come out negative. They start from r²SCAN's state, or for a foreign guest from V to Ni afresh, with a moment on it.", "search": "The learned potential PET-MAD-S 1.6 let the guest fall, up to six times, to any lower state that it found within 2 Å or behind a barrier under 0.3 eV. It then pulled it in up to 16 directions until it rested in a well 2 Å or more away, and relaxed up to six of those paths. r²SCAN ran up to four of the lowest. From r²SCAN's start, another learned potential then made bands to up to 32 points around the guest, and r²SCAN ran up to three of the lowest. Where r²SCAN met a lower start, both searches proposed again from there, for up to six rounds in all. r²SCAN's lowest band from the last start that moves the guest 1.8 Å or more is given, with any that ends in a well preferred. In 1 of the voids a like guest's result pointed to a much lower path or site, so its path, or its whole structure with this guest in its place, was tried too, with more rounds from any lower start. ", "definitions": "The solution energy is the cell's with the guest, less the host's and that of an atom of the guest's element. Where the host relaxed to a lower state once the guest was taken out, that state is the reference (host_settled_by_eV). The barrier is the path's top over its start, and the top over the element is the sum of those two. Any settling of the glass along the path counts in its top and end. An element's reference is its crystal, relaxed in each functional: hexagonal close-packed Zr. A rate is (kT/h) exp(−barrier/kT), with that prefactor assumed, for a guest that is already at the start. It ignores the hop back, and so is no rate of diffusion. Neighbours lie within 0.45 Å of the sum of the two covalent radii. Charges and volumes are Bader's, and are null where the program warned of unstable basins at or beside the guest, and for Be, whose charges proved erratic. Moments are Hirshfeld's, and in a host that is otherwise no magnet a small one on the cell alone may be an artefact. atoms_near lists those within 3.6 Å of the guest, by their x, y and z from it in Å. band is at the one k-point, and gives each image's distance of the guest from its start in Å, and its energy in eV. Of the other bands, an unfinished one was usually stopped as too high, so its top is no saddle, and one to no well ends under 0.05 eV below its top. band's_warnings are the program's own codes. estimated_change_at_a_relaxed_volume_eV comes from the pressures and the bulk modulus, and isn't included in any value.", "lab_check": "This missed its check. It rests on three loose measurements of Cu's activation energy, with a mark of 25% on average. The last probably includes the energy of solution, and our mean top over the element is 58% under it. We found no value that we could use for amorphous Ta–N, Ta–Si–N, Ti–Si–N, W–N or a carbide. In 32 scored cases in metallic glasses the same barrier was on average 53% off, and too low in all. So these single hops' barriers and rates shouldn't be taken for those of long-range diffusion. No solution energy was checked.", "known_errors": "Sites differ, so in nitrides and carbides a case's mean solution energy has a standard error of about 0.24 eV (34% of its typical size), and its mean barrier one of 0.23 eV (18%). In other hosts those are 0.16 eV (26%) and 0.18 eV (16%). A missed path leaves a barrier too high, and a missed site leaves a solution energy too high and usually its barrier too low. A settling of the glass that no run exposed counts as binding, and leaves a solution energy too low. The later rounds of the search lowered the first round's top by over 0.1 eV in 161 of 791 voids. In 5% of hops the motion across the top is chiefly the host's, so the barrier of the guest's own step may differ. In 15 cases, a search twice as hard from another seed moved 90 solution energies by a mean of 0.24 eV (31% of their mean size): 22 down and 14 up by over 0.1 eV, and at worst by 2.0. It moved 88 barriers by a mean of 0.29 eV (22% of their mean size): 22 down and 24 up by over 0.1 eV, and at worst by 2.5. It moved those 15 cases' mean barriers by a mean of 0.16 eV (12% of their mean size). Going from the one k-point to the mesh moved 1309 barriers of voids and vacancies by a mean of 0.05 eV (5% of their mean size), and a 3×3×3 mesh then moved 16 voids' barriers by a mean of 0.02 eV (1% of their mean size). VASP's r²SCAN, on the same structures, differed from 23 barriers by a mean of 0.005 eV (0.5% of their mean size). The test of a top's order left 13 voids' barriers unchanged, 12 of them in metallic glasses. Three more, in trial cells of nitrides, gave no comparison, as the repeat found a lower start. No larger cell was tried.", "the_host": {"cells": "3 periodic cells with no surface, chosen from four or five for a low energy and no strong Bragg peak, though so small a cell can be partly ordered or demixed. Learned potentials quenched them from the melt (NEP89, under 1 GPa, at about 9 and 30 K/ps; PET-MAD-S 1.6 at about 200 K/ps), with springs to keep hot anions from pairing. The learned PET-MAD-S 1.6 annealed each briefly and kept whichever of 400 or more local disturbances, swaps of unlike atoms among them, lowered it, and r²SCAN relaxed it to about zero stress. Such a glass can still settle further, and a deposited film can be more porous, less pure or crystalline.", "atoms_in_a_cell": {"N": 28, "Ru": 50, "W": 30}, "in_r²SCAN_without_spin": {"density_g_cm3": 13.04, "one_cell's_rough_bulk_modulus_GPa": 260, "states_at_the_Fermi_level_per_eV_and_atom": 0.58, "mean_Bader_charges_e": {"N": -1.32, "Ru": -0.07, "W": 1.34}}}, "over_the_voids": {"solution_energy_eV": {"count": 6, "mean": {"r²SCAN": -2.39, "PBEsol": -2.39, "RPBE": -1.91}, "r²SCAN's_range": [-3.37, -1.02], "r²SCAN's_standard_error": 0.39, "methods'_agreement_beyond_0.05_eV": {"on_each_member's_sign": {"agree": 6, "disagree": 0}, "on_each_pair's_order": {"agree": 14, "disagree": 1}}}, "barrier_eV": {"count": 6, "mean": {"r²SCAN": 1.61, "PBEsol": 1.7, "RPBE": 1.42}, "r²SCAN's_range": [0.87, 2.81], "r²SCAN's_standard_error": 0.28, "methods'_agreement_beyond_0.05_eV": {"on_each_member's_sign": {"agree": 6, "disagree": 0}, "on_each_pair's_order": {"agree": 13, "disagree": 1, "too_close_to_tell": 1}}}, "top_over_the_element_eV": {"count": 6, "mean": {"r²SCAN": -0.78, "PBEsol": -0.69, "RPBE": -0.49}, "r²SCAN's_range": [-1.55, 0.29], "r²SCAN's_standard_error": 0.33, "methods'_agreement_beyond_0.05_eV": {"on_each_member's_sign": {"agree": 5, "disagree": 0, "too_close_to_tell": 1}, "on_each_pair's_order": {"agree": 14, "disagree": 0, "too_close_to_tell": 1}}}}, "voids": [{"cell": 1, "solution_energy_eV": {"r²SCAN": -2.74, "PBEsol": -2.79, "RPBE": -2.15}, "barrier_eV": {"r²SCAN": 1.43, "PBEsol": 1.53, "RPBE": 1.24}, "top_over_the_element_eV": {"r²SCAN": -1.31, "PBEsol": -1.26, "RPBE": -0.91}, "end_over_start_eV": {"r²SCAN": 1.33, "PBEsol": 1.49, "RPBE": 1.22}, "log10_of_the_hop's_rate_per_s": {"100 °C": {"r²SCAN": -6.4, "PBEsol": -7.8, "RPBE": -3.9, "spread": 3.9}, "400 °C": {"r²SCAN": 2.4, "PBEsol": 1.7, "RPBE": 3.8, "spread": 2.1}}, "host_settled_by_eV": {"r²SCAN": 0.04}, "in_r²SCAN": {"start's_distance_from_the_void_Å": 0.3, "at_the_start": {"neighbours": {"N": {"count": 6, "shortest_Å": 2.2, "mean_Å": 2.29}, "Ru": {"count": 5, "shortest_Å": 2.94, "mean_Å": 3.24}, "W": {"count": 7, "shortest_Å": 2.92, "mean_Å": 3.22}}, "charge_e": 2.09, "volume_Å³": 11.3, "moment_μB": 0.0, "atoms_near": "N -1.25 -1.75 -0.46; N -2.04 0.69 0.45; N 0.86 1.00 1.81; N -0.85 0.50 -2.10; N 1.28 -1.97 0.32; N 0.18 2.25 -0.78; W 0.85 1.38 -2.43; Ru -0.41 -2.58 1.34; Ru -1.24 1.63 2.11; W 2.14 -0.89 1.81; W -1.83 2.12 -1.01; N 1.72 -0.40 -2.49; W -2.93 -1.19 0.53; W -1.88 -1.12 -2.42; Ru 3.00 0.64 -1.12; Ru 0.38 -0.11 3.43; W 2.94 -1.80 -0.78"}, "host_atoms_displaced_over_1_Å_at_the_start": {}, "rise_in_the_cell's_pressure_on_insertion_GPa": 1.34, "estimated_change_at_a_relaxed_volume_eV": {"solution_energy": -0.06, "barrier": -0.13}, "at_the_top": {"neighbours": {"N": {"count": 5, "shortest_Å": 2.06, "mean_Å": 2.29}, "Ru": {"count": 3, "shortest_Å": 2.95, "mean_Å": 3.19}, "W": {"count": 5, "shortest_Å": 2.68, "mean_Å": 2.95}}, "charge_e": 1.92, "volume_Å³": 12.3, "moment_μB": 0.0, "atoms_near": "N -1.83 -0.52 0.80; N 1.01 -0.91 1.60; N 1.39 0.95 -1.48; N -1.23 1.67 -0.90; W 1.29 -1.12 -2.07; N 0.39 -2.54 -1.10; W 2.79 -0.65 0.53; W -2.48 0.28 -1.54; Ru -0.86 -1.42 2.43; W 0.34 2.68 -1.30; N -0.51 -0.39 -3.03; Ru 2.49 1.88 0.04; W 1.49 0.63 2.77; Ru -2.62 -2.30 0.40; N -2.68 -1.69 -1.63; N -2.54 1.93 1.59"}, "moving_most_across_the_top": "the guest", "at_the_end": {"neighbours": {"N": {"count": 7, "shortest_Å": 2.07, "mean_Å": 2.35}, "Ru": {"count": 2, "shortest_Å": 2.98, "mean_Å": 2.98}, "W": {"count": 6, "shortest_Å": 2.72, "mean_Å": 3.26}}, "charge_e": 2.17, "volume_Å³": 11.0, "moment_μB": 0.0}, "jump_Å": 2.34, "neighbours_left_behind": 10, "other_atoms_that_moved_over_1_Å": [], "band": [[0.0, 0.0], [0.1, 0.17], [0.7, 0.77], [1.3, 1.25], [1.8, 1.41], [2.1, 1.31], [2.3, 1.29]], "other_bands'_tops_eV": ["1.41", "1.42", "1.55", "1.71 (unfinished)", "2.11 (unfinished)"], "moved_with_spin": false, "rise_in_the_cell's_pressure_from_start_to_top_GPa": 1.42}}, {"cell": 1, "solution_energy_eV": {"r²SCAN": -3.3, "PBEsol": -3.35, "RPBE": -2.7}, "barrier_eV": {"r²SCAN": 1.75, "PBEsol": 1.7, "RPBE": 1.53}, "top_over_the_element_eV": {"r²SCAN": -1.55, "PBEsol": -1.65, "RPBE": -1.17}, "end_over_start_eV": {"r²SCAN": 1.66, "PBEsol": 1.26, "RPBE": 1.29}, "log10_of_the_hop's_rate_per_s": {"100 °C": {"r²SCAN": -10.8, "PBEsol": -10.1, "RPBE": -7.8, "spread": 3.0}, "400 °C": {"r²SCAN": 0.0, "PBEsol": 0.4, "RPBE": 1.7, "spread": 1.7}}, "in_r²SCAN": {"start's_distance_from_the_void_Å": 0.8, "at_the_start": {"neighbours": {"N": {"count": 4, "shortest_Å": 2.15, "mean_Å": 2.23}, "Ru": {"count": 4, "shortest_Å": 2.52, "mean_Å": 2.87}, "W": {"count": 5, "shortest_Å": 3.09, "mean_Å": 3.34}}, "charge_e": 2.0, "volume_Å³": 12.2, "moment_μB": 0.0, "atoms_near": "N 1.23 -1.75 -0.19; N -0.83 -0.74 -1.86; N -2.17 0.59 0.18; N 0.38 0.45 2.26; Ru 0.94 2.26 -0.61; Ru -1.68 0.31 2.17; W -2.68 -0.96 -1.20; Ru 0.86 -0.48 -2.94; Ru -1.11 1.22 -2.62; N -0.55 3.08 0.55; W 2.15 1.19 2.09; W -2.05 2.54 -0.65; N 0.37 -2.38 2.41; N -2.52 -2.21 0.67; N 3.32 0.17 0.78; W 3.12 -1.31 -0.59"}, "host_atoms_displaced_over_1_Å_at_the_start": {"N": 1}, "rise_in_the_cell's_pressure_on_insertion_GPa": 0.86, "estimated_change_at_a_relaxed_volume_eV": {"solution_energy": -0.01, "barrier": -0.03}, "at_the_top": {"neighbours": {"N": {"count": 5, "shortest_Å": 2.07, "mean_Å": 2.33}, "Ru": {"count": 6, "shortest_Å": 2.83, "mean_Å": 3.23}, "W": {"count": 5, "shortest_Å": 2.78, "mean_Å": 3.24}}, "charge_e": 2.06, "volume_Å³": 12.1, "moment_μB": 0.0, "atoms_near": "N 1.99 -0.54 -0.09; N -0.41 0.66 -1.99; N -1.82 -1.05 0.78; N -1.33 1.99 0.17; W -2.35 0.90 -1.20; N 0.96 -1.12 2.41; Ru -0.93 1.63 2.12; N 1.07 1.66 2.21; W 1.88 -2.15 1.04; W -0.96 -1.46 2.57; N 0.38 -3.09 0.50; Ru -2.28 -1.80 -1.33; Ru 2.00 -1.62 -1.92; Ru -0.30 -1.07 -3.06; Ru 1.47 0.90 -2.78"}, "moving_most_across_the_top": "the guest", "at_the_end": {"neighbours": {"N": {"count": 4, "shortest_Å": 2.13, "mean_Å": 2.22}, "Ru": {"count": 6, "shortest_Å": 2.76, "mean_Å": 3.08}, "W": {"count": 5, "shortest_Å": 2.87, "mean_Å": 3.09}}, "charge_e": 1.87, "volume_Å³": 11.9, "moment_μB": 0.0}, "jump_Å": 2.32, "neighbours_left_behind": 7, "other_atoms_that_moved_over_1_Å": [], "band": [[0.0, 0.0], [0.2, 0.25], [0.8, 1.08], [1.4, 1.63], [1.9, 1.58], [2.1, 1.52], [2.2, 1.53], [2.3, 1.51]], "band's_warnings": ["neb_end_point"], "other_bands'_tops_eV": ["1.73", "1.61 (to no well)", "2.85 (unfinished)", "3.18 (unfinished)"], "moved_with_spin": false, "rise_in_the_cell's_pressure_from_start_to_top_GPa": 0.75}}, {"cell": 2, "solution_energy_eV": {"r²SCAN": -1.48, "PBEsol": -1.5, "RPBE": -0.99}, "barrier_eV": {"r²SCAN": 1.76, "PBEsol": 1.78, "RPBE": 1.49}, "top_over_the_element_eV": {"r²SCAN": 0.29, "PBEsol": 0.28, "RPBE": 0.51}, "end_over_start_eV": {"r²SCAN": 1.69, "PBEsol": 1.73, "RPBE": 1.37}, "log10_of_the_hop's_rate_per_s": {"100 °C": {"r²SCAN": -10.9, "PBEsol": -11.1, "RPBE": -7.3, "spread": 3.8}, "400 °C": {"r²SCAN": -0.1, "PBEsol": -0.2, "RPBE": 2.0, "spread": 2.2}}, "in_r²SCAN": {"start's_distance_from_the_void_Å": 1.0, "at_the_start": {"neighbours": {"N": {"count": 2, "shortest_Å": 2.23, "mean_Å": 2.35}, "Ru": {"count": 9, "shortest_Å": 2.64, "mean_Å": 2.89}, "W": {"count": 3, "shortest_Å": 2.98, "mean_Å": 3.08}}, "charge_e": 1.67, "volume_Å³": 12.0, "moment_μB": 0.0, "atoms_near": "N -1.65 -0.42 -1.43; N 2.04 -0.59 1.27; Ru 0.69 2.50 -0.52; Ru -1.32 -0.36 2.30; Ru 2.12 -1.62 -0.48; Ru 1.26 1.06 2.22; Ru -1.35 -2.48 0.54; Ru 1.98 0.72 -2.10; Ru -2.96 0.34 0.01; W -0.87 1.03 -2.66; Ru 0.89 -2.01 2.05; W -0.47 -1.98 -2.31; W -1.03 2.31 1.90; Ru 3.27 0.81 0.26; N 0.72 2.23 -2.52; N 1.21 -2.81 -1.81"}, "host_atoms_displaced_over_1_Å_at_the_start": {"N": 2, "Ru": 1, "W": 1}, "rise_in_the_cell's_pressure_on_insertion_GPa": 2.1, "estimated_change_at_a_relaxed_volume_eV": {"solution_energy": -0.08, "barrier": -0.17}, "at_the_top": {"neighbours": {"N": {"count": 3, "shortest_Å": 2.21, "mean_Å": 2.36}, "Ru": {"count": 6, "shortest_Å": 2.49, "mean_Å": 2.71}, "W": {"count": 4, "shortest_Å": 2.99, "mean_Å": 3.37}}, "charge_e": 1.63, "volume_Å³": 12.6, "moment_μB": 0.0, "atoms_near": "N -0.93 1.29 -1.54; N 0.13 -1.02 1.98; Ru -1.14 2.18 0.40; Ru 1.08 0.39 -2.28; Ru 0.36 -2.50 0.69; N 2.32 -0.83 -0.96; Ru 1.94 -0.20 1.79; Ru 2.03 2.15 -0.20; W -2.70 0.34 -1.22; Ru -0.57 0.50 2.91; W 1.37 -2.58 -1.70; W -2.02 -2.59 -1.27; N -3.30 -1.25 -0.11; W 0.20 2.96 -2.03"}, "moving_most_across_the_top": "N, 3.5 Å from the guest", "at_the_end": {"neighbours": {"N": {"count": 3, "shortest_Å": 2.23, "mean_Å": 2.41}, "Ru": {"count": 6, "shortest_Å": 2.49, "mean_Å": 2.72}, "W": {"count": 4, "shortest_Å": 2.95, "mean_Å": 3.33}}, "charge_e": 1.61, "volume_Å³": 12.7, "moment_μB": 0.0}, "jump_Å": 2.0, "neighbours_left_behind": 6, "other_atoms_that_moved_over_1_Å": ["Ru 1.4"], "band": [[0.0, 0.0], [0.0, 0.58], [0.1, 0.72], [0.1, 0.76], [0.1, 0.81], [0.1, 1.06], [0.4, 1.56], [1.2, 1.77], [1.8, 1.76], [1.9, 1.85], [2.0, 1.76]], "other_bands'_tops_eV": ["2.65", "3.26 (unfinished)", "3.68 (unfinished)", "3.33 (unfinished)"], "moved_with_spin": false, "rise_in_the_cell's_pressure_from_start_to_top_GPa": 1.72}}, {"cell": 2, "solution_energy_eV": {"r²SCAN": -1.02, "PBEsol": -1.06, "RPBE": -0.8}, "barrier_eV": {"r²SCAN": 1.02, "PBEsol": 1.1, "RPBE": 0.93}, "top_over_the_element_eV": {"r²SCAN": 0.0, "PBEsol": 0.04, "RPBE": 0.13}, "end_over_start_eV": {"r²SCAN": 0.49, "PBEsol": 0.54, "RPBE": 0.49}, "log10_of_the_hop's_rate_per_s": {"100 °C": {"r²SCAN": -0.9, "PBEsol": -1.9, "RPBE": 0.3, "spread": 2.2}, "400 °C": {"r²SCAN": 5.5, "PBEsol": 4.9, "RPBE": 6.2, "spread": 1.3}}, "in_r²SCAN": {"start's_distance_from_the_void_Å": 2.1, "at_the_start": {"neighbours": {"N": {"count": 4, "shortest_Å": 2.17, "mean_Å": 2.29}, "Ru": {"count": 9, "shortest_Å": 2.61, "mean_Å": 3.05}, "W": {"count": 3, "shortest_Å": 2.93, "mean_Å": 3.1}}, "charge_e": 1.88, "volume_Å³": 11.4, "moment_μB": 0.0, "atoms_near": "N 1.08 1.43 -1.22; N -0.54 -0.64 -2.12; N 0.72 -2.17 0.46; N -1.06 -0.88 1.98; Ru -2.27 -0.77 -1.02; Ru -1.77 1.92 -0.42; Ru 2.51 -1.11 0.49; Ru 2.29 1.73 0.32; W 0.88 -1.34 2.45; Ru 0.78 -2.36 -1.70; W -0.37 1.48 -2.70; Ru -1.82 1.02 2.32; Ru 0.20 2.80 1.41; W -1.10 -2.90 1.09"}, "host_atoms_displaced_over_1_Å_at_the_start": {"W": 1}, "rise_in_the_cell's_pressure_on_insertion_GPa": 3.13, "estimated_change_at_a_relaxed_volume_eV": {"solution_energy": -0.17, "barrier": -0.07}, "at_the_top": {"neighbours": {"N": {"count": 2, "shortest_Å": 2.12, "mean_Å": 2.14}, "Ru": {"count": 8, "shortest_Å": 2.54, "mean_Å": 3.05}, "W": {"count": 6, "shortest_Å": 3.03, "mean_Å": 3.41}}, "charge_e": 1.86, "volume_Å³": 12.6, "moment_μB": 0.0, "atoms_near": "N 0.34 -0.27 2.08; N -1.37 1.34 -1.00; Ru 1.85 -0.52 -1.66; Ru -2.55 1.09 0.76; Ru -2.24 -1.87 0.01; Ru -0.71 -1.86 -2.15; Ru 2.12 0.74 1.94; W -0.42 0.94 -2.85; Ru 0.21 -3.08 -0.09; W -1.60 -1.17 2.36; N -1.35 1.85 2.28; N 0.23 3.27 0.39; W 1.59 -1.89 2.22; N 0.75 2.48 -2.32; Ru 2.58 -2.34 -0.08; W -3.06 0.17 -1.75; Ru 3.29 1.32 -0.45"}, "moving_most_across_the_top": "Ru, 4.0 Å from the guest", "at_the_end": {"neighbours": {"N": {"count": 2, "shortest_Å": 2.14, "mean_Å": 2.16}, "Ru": {"count": 9, "shortest_Å": 2.77, "mean_Å": 3.13}, "W": {"count": 4, "shortest_Å": 3.03, "mean_Å": 3.23}}, "charge_e": 1.9, "volume_Å³": 13.0, "moment_μB": 0.0}, "jump_Å": 2.76, "neighbours_left_behind": 10, "other_atoms_that_moved_over_1_Å": ["Ru 2.5", "Ru 1.9", "N 1.3", "Ru 1.1"], "band": [[0.0, 0.0], [0.4, 0.32], [0.8, 0.01], [1.0, 0.12], [1.2, 0.55], [1.4, 0.6], [1.6, 0.63], [2.4, 1.01], [2.5, 0.33], [2.6, 0.66], [2.8, 0.53]], "band's_warnings": ["neb_end_point"], "other_bands'_tops_eV": ["1.70", "2.45 (unfinished)", "1.84 (unfinished)"], "moved_with_spin": false, "rise_in_the_cell's_pressure_from_start_to_top_GPa": 0.58}}, {"cell": 3, "doubts": ["Some of these results are doubtful; see the notes after them."], "solution_energy_eV": {"r²SCAN": -2.4, "PBEsol": -2.61, "RPBE": -1.91}, "barrier_eV": {"r²SCAN": 0.87, "PBEsol": 1.15, "RPBE": 0.84}, "top_over_the_element_eV": {"r²SCAN": -1.52, "PBEsol": -1.45, "RPBE": -1.08}, "end_over_start_eV": {"r²SCAN": 0.36, "PBEsol": 0.56, "RPBE": 0.3}, "log10_of_the_hop's_rate_per_s": {"100 °C": {"r²SCAN": 1.1, "PBEsol": -2.7, "RPBE": 1.6, "spread": 4.3}, "400 °C": {"r²SCAN": 6.6, "PBEsol": 4.5, "RPBE": 6.9, "spread": 2.4}}, "host_settled_by_eV": {"r²SCAN": 0.13}, "in_r²SCAN": {"start's_distance_from_the_void_Å": 0.4, "at_the_start": {"neighbours": {"N": {"count": 5, "shortest_Å": 2.23, "mean_Å": 2.4}, "Ru": {"count": 5, "shortest_Å": 2.6, "mean_Å": 2.89}, "W": {"count": 4, "shortest_Å": 2.97, "mean_Å": 3.03}}, "charge_e": 1.89, "volume_Å³": 11.7, "moment_μB": 0.0, "atoms_near": "N 2.11 -0.46 -0.55; N -1.49 1.62 0.70; N 0.98 2.10 -0.44; N -0.63 0.30 -2.39; Ru -2.37 0.43 -0.99; N -2.08 -1.52 -0.42; Ru 1.49 0.80 -2.13; Ru 0.38 -1.91 1.91; W 1.53 -2.52 -0.32; W -1.76 0.38 2.36; W 2.72 1.21 0.55; Ru 0.94 0.69 2.92; W -0.83 2.96 -0.72; N -1.57 -1.58 2.34; Ru -0.94 -3.09 -0.56; N 1.26 -2.08 -2.26"}, "host_atoms_displaced_over_1_Å_at_the_start": {"N": 1}, "rise_in_the_cell's_pressure_on_insertion_GPa": 1.36, "estimated_change_at_a_relaxed_volume_eV": {"solution_energy": -0.03, "barrier": -0.1}, "at_the_top": {"neighbours": {"N": {"count": 4, "shortest_Å": 2.23, "mean_Å": 2.32}, "Ru": {"count": 5, "shortest_Å": 2.67, "mean_Å": 3.06}, "W": {"count": 6, "shortest_Å": 2.98, "mean_Å": 3.29}}, "charge_e": 1.9, "volume_Å³": 12.4, "moment_μB": 0.0, "atoms_near": "N -0.13 0.14 -2.22; N -1.08 1.63 1.14; N 2.30 -0.50 -0.26; N 1.28 2.06 -0.16; Ru -2.56 -0.61 -0.47; Ru 1.88 0.77 -1.84; Ru 0.49 -1.94 2.17; W -0.55 2.92 -0.30; W -1.44 0.32 2.61; W 1.67 -2.55 -0.02; W 2.98 1.07 0.83; N 1.60 -2.15 -1.97; Ru -0.76 -3.29 -0.20; N -1.50 -1.64 2.76; Ru 1.15 0.58 3.32"}, "moving_most_across_the_top": "Ru, 4.2 Å from the guest", "at_the_end": {"neighbours": {"N": {"count": 4, "shortest_Å": 2.12, "mean_Å": 2.39}, "Ru": {"count": 7, "shortest_Å": 2.73, "mean_Å": 3.24}, "W": {"count": 4, "shortest_Å": 3.13, "mean_Å": 3.18}}, "charge_e": 1.91, "volume_Å³": 13.4, "moment_μB": 0.0}, "jump_Å": 2.15, "neighbours_left_behind": 6, "other_atoms_that_moved_over_1_Å": ["Ru 2.7", "Ru 2.0", "N 1.9"], "band": [[0.0, 0.0], [0.1, 0.0], [0.2, 0.35], [0.5, 0.87], [0.4, 0.59], [0.5, 0.53], [0.9, 0.48], [1.2, 0.58], [1.9, 0.54], [2.2, 0.37], [2.1, 0.27]], "band's_warnings": ["neb_end_point"], "other_bands'_tops_eV": ["3.24 (unfinished)"], "moved_with_spin": false, "rise_in_the_cell's_pressure_from_start_to_top_GPa": 1.49}, "notes_on_the_results": {"doubts": ["The motion across the top is chiefly that of other atoms, so the barrier of the hopping atom's own step may differ."]}}, {"cell": 3, "solution_energy_eV": {"r²SCAN": -3.37, "PBEsol": -3.01, "RPBE": -2.9}, "barrier_eV": {"r²SCAN": 2.81, "PBEsol": 2.94, "RPBE": 2.48}, "top_over_the_element_eV": {"r²SCAN": -0.56, "PBEsol": -0.07, "RPBE": -0.42}, "end_over_start_eV": {"r²SCAN": 1.74, "PBEsol": 1.59, "RPBE": 1.5}, "log10_of_the_hop's_rate_per_s": {"100 °C": {"r²SCAN": -25.1, "PBEsol": -26.8, "RPBE": -20.6, "spread": 6.2}, "400 °C": {"r²SCAN": -7.9, "PBEsol": -8.9, "RPBE": -5.4, "spread": 3.5}}, "in_r²SCAN": {"start's_distance_from_the_void_Å": 1.1, "at_the_start": {"neighbours": {"N": {"count": 3, "shortest_Å": 2.16, "mean_Å": 2.26}, "Ru": {"count": 6, "shortest_Å": 2.68, "mean_Å": 2.97}, "W": {"count": 5, "shortest_Å": 3.15, "mean_Å": 3.29}}, "charge_e": 1.97, "volume_Å³": 12.4, "moment_μB": 0.0, "atoms_near": "N -1.88 1.04 0.28; N -1.69 -1.52 -0.34; N 1.34 -1.29 1.39; Ru 0.56 1.41 -2.21; Ru 1.12 -1.22 -2.27; Ru 0.47 -0.19 2.80; Ru 1.66 1.89 1.84; W -1.89 1.97 -1.58; N -1.40 -1.41 2.46; W -0.56 -2.85 -1.25; Ru 3.03 -0.42 0.87; W -2.30 0.51 2.13; Ru 2.64 1.72 -0.57; W 1.85 -2.64 -0.03; N -2.48 0.26 -2.45; N 0.03 -3.46 0.74; N -0.89 -1.75 -2.94"}, "host_atoms_displaced_over_1_Å_at_the_start": {"N": 2, "Ru": 4, "W": 2}, "rise_in_the_cell's_pressure_on_insertion_GPa": 3.87, "estimated_change_at_a_relaxed_volume_eV": {"solution_energy": -0.27, "barrier": -0.51}, "at_the_top": {"neighbours": {"N": {"count": 5, "shortest_Å": 2.06, "mean_Å": 2.23}, "Ru": {"count": 4, "shortest_Å": 2.62, "mean_Å": 3.16}, "W": {"count": 5, "shortest_Å": 3.03, "mean_Å": 3.43}}, "charge_e": 2.15, "volume_Å³": 12.0, "moment_μB": 0.0, "atoms_near": "N -0.70 1.61 -1.06; N -0.51 -1.54 1.40; N -0.77 -1.33 -1.52; N 0.18 1.27 1.87; N 2.33 -0.98 0.08; Ru 1.96 0.17 1.73; W 1.12 2.51 -1.29; Ru -2.69 -1.06 -1.05; W -0.95 -2.94 -0.03; Ru -2.45 -1.29 1.86; N 1.04 -3.23 -0.53; W 0.71 -2.27 2.70"}, "moving_most_across_the_top": "the guest", "at_the_end": {"neighbours": {"N": {"count": 3, "shortest_Å": 2.09, "mean_Å": 2.15}, "Ru": {"count": 5, "shortest_Å": 2.63, "mean_Å": 2.8}, "W": {"count": 4, "shortest_Å": 3.14, "mean_Å": 3.29}}, "charge_e": 1.97, "volume_Å³": 11.6, "moment_μB": 0.0, "cell's_moment_μB": 0.8}, "jump_Å": 3.19, "neighbours_left_behind": 10, "other_atoms_that_moved_over_1_Å": ["W 3.2"], "band": [[0.0, 0.0], [0.1, 1.71], [0.2, 2.05], [0.5, 2.76], [0.6, 2.26], [0.5, 2.22], [0.7, 2.39], [1.7, 3.04], [2.7, 1.95], [3.1, 1.87], [3.2, 1.79]], "other_bands'_tops_eV": ["3.12", "3.16", "4.31 (unfinished)"], "moved_with_spin": false, "rise_in_the_cell's_pressure_from_start_to_top_GPa": 2.79}}], "run_times": ["a search for paths on the learned potential PET-MAD-S 1.6 (109 atoms): 6,410 s on 16 vCPUs (Intel Xeon).", "r²SCAN relaxations and elastic bands in our DFT code, for a guest in a void, 16 runs (109 atoms): 36 to 252 s each on one H100.", "searches for saddles and their ends with a learned potential, and not DFT, 7 runs (109 atoms): 49 to 117 s each on one shared H100.", "searches for lower electronic states, and single points in r²SCAN, PBEsol and RPBE, in our DFT code, 9 runs (108 to 109 atoms): 47 to 132 s each on one H100.", "a search for paths on the learned potential PET-MAD-S 1.6, 2 runs (109 atoms): 969 to 2,711 s each on 4 vCPUs (AMD EPYC, Intel Xeon).", "r²SCAN relaxation of an element's crystal in our DFT code (2 atoms): 12 s on 8 vCPUs (AMD EPYC).", "PBEsol relaxation of an element's crystal in our DFT code (2 atoms): 8 s on 8 vCPUs (AMD EPYC).", "RPBE relaxation of an element's crystal in our DFT code (2 atoms): 9 s on 8 vCPUs (AMD EPYC).", "searches for lower electronic states, and single points in r²SCAN, PBEsol and RPBE, in our DFT code, 2 runs (108 atoms): 39 to 40 s each on one H200."]}